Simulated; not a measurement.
{"formula": "Ca13Ir2", "space_group": "P-1", "property": "Bader charges", "method": {"name": "r²SCAN, with Bader's analysis of an all-electron density by linearised augmented plane waves (LAPW), on the structure that was relaxed by PAW", "program": "The DFT code, after a first analysis in the DFT code", "known_error": "LAPW is used since a first analysis by PAW showed a very flat density between the atoms. There a small change of the density can create, remove or multiply the electrons outside the atoms, and the DFT code warns that even a small error or strain can change an atom's charge by over 1 e. We give no figure for LAPW's own error, and these values are for one functional, one volume and one k-mesh, and for its default basis. A larger basis can still change or remove a faint maximum."}, "notes": ["Sites are numbered by element in the order of the structure's list, and are given only where an element's atoms differ by 0.05 e or more.", "A Bader charge is not an oxidation state: in a salt it's usually smaller, and in an alloy it also counts how the atoms share the space.", "Our own script averages the atoms' charges, and gives any maximum of the density on a bond between two like atoms of a non-metal or metalloid to those atoms.", "Electrons between the atoms, as in an electride, count as an atom's unless the density has a maximum there.", "The values leave out spin–orbit coupling."], "values": {"mean_charges_e": {"Ca": 0.63, "Ir": -3.9}, "charges_of_unlike_sites_e": {"Ca1": 1.18, "Ca2": 0.89, "Ca3": 0.89, "Ca4": -0.93, "Ca5": 0.86, "Ca6": 0.87, "Ca7": 0.94}, "mean_basin_volumes_Å3": {"Ca": 32.2, "Ir": 73.3}, "electrons_outside_the_atoms_per_formula_unit": 0.43}, "structure": {"cell": {"a": 6.871, "b": 8.871, "c": 10.504, "alpha": 65.16, "beta": 83.82, "gamma": 82.57}, "sites": [["Ca", "1a", 0, 0, 0], ["Ca", "2i", 0.0824, 0.8507, 0.694], ["Ca", "2i", 0.1453, 0.697, 0.3824], ["Ca", "2i", 0.2309, 0.538, 0.0773], ["Ca", "2i", 0.305, 0.3803, 0.7688], ["Ca", "2i", 0.3782, 0.2287, 0.4678], ["Ca", "2i", 0.467, 0.0728, 0.1562], ["Ir", "2i", 0.1932, 0.115, 0.7319]], "relaxed_in": "r²SCAN", "starting_structure": "a calculated one from the Alexandria database"}, "ground_state": {"method": "r²SCAN", "program": "dft", "energy_above_hull_meV_per_atom": 17, "magnetic_order": null}, "notes_on_the_results": {"notes": ["The density has maxima away from the nuclei, whose 0.43 electrons per formula unit belong to no atom.", "Those maxima are faint: on the way to a nearby nucleus the density falls by at most 0.53%. The charges of a formula unit's atoms add up to the electrons outside the atoms, and so depend on them too.", "No other run in this record confirms LAPW's figures."]}, "run_times": {"this_property": ["r²SCAN single point with Bader charges (15 atoms, 175 k-points): 34 s on 16 vCPUs (AMD EPYC).", "r²SCAN all-electron LAPW single point with Bader charges (15 atoms, 175 k-points): 5.7 min on 4 vCPUs (Intel Xeon).", "Together these used 32 vCPU-minutes."]}}